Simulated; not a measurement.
{"formula": "Nb2V3Ge", "space_group": "P6_3/mmc", "property": "optical response and colour of a metal", "method": {"name": "r²SCAN", "program": "dft", "known_error": "In our tests on 21 metals, its reflectance near 633 nm missed the measured one by 4 percentage points in the median, but by 19 to 28 in copper, TiN and AuAl₂, and in an earlier test by 38 in VN."}, "notes": ["The spectrum is that of independent particles, without local fields or spin–orbit coupling. The free electrons' damping isn't calculated, but taken as 0.1 eV. The transitions between bands are smeared by 0.1 eV, and their lifetimes, which would smooth peaks and dips, are left out.", "A reflectance is a flat surface's at normal incidence, and the colour is that of its mirror reflection in daylight. They and ε are means over polarisations. The film is free-standing and has that mean ε, and the sunlight is AM1.5G. The sphere is far smaller than the wavelength, and a value for a range is a mean over photon energy.", "The lowest plasmon is taken as the first energy at which ε₁ rises through zero with an ε₂ under 2, or under 5 if that zero is sharp. The strongest peak of energy loss can lie far higher. Over 8 eV ε₁ often grazes zero, so the plasmon can be many eV wide, and another zero could have counted. Its energy hasn't been tested against measurement."], "values": {"unscreened_plasma_energy_of_free_electrons_eV": 3.49, "least_unscreened_plasma_energy_over_polarisations_eV": 3.18, "polarisation_of_plasmon_and_onset": "along c", "lowest_plasmon_eV": 9.83, "interband_onset_eV": null, "reflectance_percent": {"450 nm": 57, "550 nm": 57, "633 nm": 62, "650 nm": 62}, "permittivity_at_633_nm": {"ε1": -3.7, "ε2": 28}, "interband_ε2": {"0.5 eV": 102, "0.75 eV": 55, "1 eV": 45, "1.25 eV": 39, "1.5 eV": 36, "2 eV": 27, "3 eV": 17, "5 eV": 12}, "plasmonic_quality_−ε1/ε2_at_633_nm": 0.13, "colour_CIELAB": {"L*": 81, "a*": 2, "b*": 2, "C*": 3}, "sunlight_absorbed_by_an_opaque_piece_percent": 38, "daylight_through_a_10_nm_film_percent": 18, "width_of_hyperbolic_range_eV": 0.0, "absorption_of_a_small_sphere_in_water_um2_per_um3": {"400 to 700 nm": 12, "700 to 1350 nm": 3.8}, "mean_interband_ε2_from_800_to_2500_nm": 50}, "structure": {"cell": {"a": 4.936, "c": 8.517}, "sites": [["Nb", "4f", "1/3", "2/3", 0.0617], ["V", "6h", 0.8281, 0.6562, 0.25], ["Ge", "2a", 0, 0, 0]], "relaxed_in": "r²SCAN", "starting_structure": "a guess, made by putting other elements into another crystal's structure, and relaxing or resizing it with learned potentials"}, "ground_state": {"method": "r²SCAN", "program": "dft", "energy_above_hull_meV_per_atom": 21, "magnetic_order": "none"}, "notes_on_the_results": {"notes": ["The free electrons' plasma energy is 3.49 eV (3.2 across c and 4.0 along c). The plasmon is given for light polarised along c, where the crystal conducts best. That polarisation's ε₁ first rises through zero at 0.93 eV, but with an ε₂ of 24 that is too damped to count as a plasmon. The lowest zero that is sharp, or has little loss, is the plasmon at 9.83 eV.", "For light polarised along c, the ε₂ of the transitions between bands is already over 1 at 0.3 eV, the lowest energy that is looked at, so no onset is given. A clear window, in which it stays under 1 just above the plasmon, is looked for only where the plasmon lies under 5 eV.", "At 633 nm, by axis, ε is −6.8 + 29i across c and 2.5 + 27i along c. Depending on the polarisation, it reflects 64% across c and 57% along c, a contrast of 7 points.", "The absorption of a small sphere of it in water has no strong, clear peak between 0.5 and 5 eV, but rises to 43 μm² per μm³ by 5 eV. The sphere's plasmon needs ε₁ near −3.5 and a small ε₂.", "From 0.94 eV to 2.41 eV, ε₁ is negative for one polarisation and positive for another, and that is the widest of several such stretches. But to count as hyperbolic it has to be larger in size than ε₂ in both, and no such range is 0.05 eV wide. Within that stretch it comes nearest at 1.20 eV, where ε is −6.1 + 46i across c and 4.8 + 33i along c."]}, "run_times": {"this_property": ["r²SCAN single point with independent-particle optics (12 atoms, 405 k-points, 186 bands, k·p interpolation between the k-points): 1.9 min on 4 vCPUs (AMD EPYC)."]}}